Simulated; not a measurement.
{"title": "A matched pair for the selective deposition of Ru: Ru(EtCp)(NC₄H₄), with no inhibitor, on Ru(0001) and on TiO₂", "precursor": "Ru(EtCp)(NC₄H₄) [(ethylcyclopentadienyl)(pyrrolyl)ruthenium]", "co-reactant": "H₂ [hydrogen]", "series": ["Selective deposition: each precursor, with no inhibitor, on two surfaces. The first is bare Ru(0001), and the second is amorphous TiO₂ with 4.1 OH per nm²", "Selective deposition: Ru(EtCp)(NC₄H₄) [(ethylcyclopentadienyl)(pyrrolyl)ruthenium], with no inhibitor, on two surfaces. The first is bare Ru(0001), and the second is each member in turn"], "method": "Plane-wave PAW DFT, on periodic slabs. Learned potentials quenched any glass and proposed the poses and paths, and r²SCAN+rVV10 refined the lowest, so it gives the structures, bond lengths and charges. The other functionals' energies are single points on those structures, with hybrids only where the slab has a gap. A lower pose or path may exist, and only a few sorts of first reaction were searched.", "known_errors": "Such calculations failed our test of whether they predict a measured selectivity. A kinetic rule, which we fixed beforehand, turned their energies into a call of growth on one surface, on the other, or with no selectivity. It was right for 22 of 50 published cases (44%), where always saying “no selectivity” is right for 25. Of the 25 selective cases it got 6 and had 3 backwards, and it called 9 of the other 25 selective. Where all the functionals agreed it was right for 19 of 38. On 24 further cases it got 11, as does that same guess. This tests the slabs, the energies and that rule together, and says nothing of any one energy's accuracy. The simpler comparisons of rates that are given here weren't tested themselves, and neither they nor the methods' agreement should be read as a forecast of whether or where a film grows. Each surface is one small, ideal patch, which is taken to stay as it is. A rate is that of the most reactive site that was found, however scarce, so a face with few such sites can seem as reactive as one with many. Steps, grain boundaries, dirt, later reactions, the precursor's decomposition in the gas and the growth of nuclei are left out, so a ratio of first steps' rates isn't a film's selectivity. This method's transition states missed our check against measurements: r²SCAN+rVV10 put 18 of 19, mostly of small molecules on silicon and metals, lower against the gas than experiments do, and was off by 0.38 eV on average (76% of their mean size, or 3.7 decades in a rate at 250 °C), and rev-vdW-DF2 by 0.30 eV (59%). A second check judged r²SCAN+rVV10's mean errors by pass marks that we fixed beforehand. Its measurements are mostly of small molecules, and its desorptions mostly of weakly bound ones, near 200 K. The 55 free-energy barriers to desorption from metals were 22% off, mostly too high, which passes, but is no better than guessing one value for all (rev-vdW-DF2 was 30% off, mostly too low, and misses). Without Au and Ag r²SCAN+rVV10's error is 32%, which would miss. The 31 on bare oxides and graphite were 18% off, which passes (rev-vdW-DF2 was 29% off, and misses). The 20 prefactors of desorption were 1.5 decades off, mostly too high, which only just passes, but is no better than guessing one value for all. The 16 free-energy barriers to a first reaction on metals were 26% off, mostly too low, which misses (rev-vdW-DF2 was 26% off, mostly too low, and misses). The 14 free-energy barriers to a layer's decomposition on metals were 51% off, mostly too high, which misses, and is no better than guessing one value for all (rev-vdW-DF2 was 50% off, and misses). The worst was four times too high, in a perfect layer that left its fragments no free site, and 3 more layers gave no value. The 10 chances that a precursor reacts at a collision were 4.2 decades off, too high in 8, which misses, and is no better than guessing one value for all (rev-vdW-DF2 was 4.0 decades off, too high in 8, and misses). About half of those references are our estimates from the dose that saturates a face, whereas the calculation is for its best site. The 12 chances that H₂ or CH₄ reacts at a collision with a metal were 1.6 decades off, too high in 12, which passes (rev-vdW-DF2 was 1.0 decades off, too high in 10, and passes). The 43 full layers' densities were 27% off, which misses. On metals the outcome was right for 42 of 43 molecules that react on heating, and 18 of 27 that leave whole, which misses. Another 5 of its slowest cases hadn't ended. No rate was checked for a precursor of Mo, Ru or Hf, on a native oxide, or for any precursor on a layer.", "definitions": "Energies are electronic ones, in eV, with no zero-point term. A binding energy, a top and a reaction energy count from the surface and the molecule apart, and are negative where they lie lower. A reaction's top is its highest saddle, or what stands in for one, and its products may lie higher still. Its barrier is that top above the whole molecule's bound state, as it's given. No barrier was searched between that state and the gas or a path's start, so the desorption barrier is taken as the binding's size. A reaction's values are those of the site where its path was followed, and its product may lie lower at another. A table of the fastest reaction's rates takes each method's own fastest at each temperature. A star marks what is bound to the surface, and ·H a molecule or ligand that has taken up a hydrogen.", "rates": {"about": "Rates are by transition-state theory, from each named method's energies on r²SCAN+rVV10's structures, with a value for each temperature. The spread is the range of the methods' logarithms. rev-vdW-DF2 and optB88-vdW are close kin, so their agreement shows little. Gases are ideal, with their translation, rigid rotation, symmetry number and spin. Calculated vibrations are r²SCAN+rVV10's harmonic ones, of the whole molecule and of the surface's light atoms that it engages. A small imaginary one counts as real, and any under 50 cm⁻¹ is raised to that. Estimated vibrations come from a rule of ours, which turns a gas's rigid motions into soft vibrations and is fitted to calculated ones, so their prefactors are only typical ones. On 919 calculated states, most of them outside that fit, it misses the free energy's thermal part by 12% on average (about 13-fold in a rate at 280 °C), and by far more with bulky ligands, so it's shifted to match a like calculated state where there is one. Where H₂ meets a precursor's fragment, the estimate for a top or an added product is instead the median of the like calculated ones, which misses those by 7% on average. Every site is taken to cover 0.2 nm², to match the calculated one, to ignore its neighbours and to trap each molecule that strikes it while it's empty. Desorption follows from that by detailed balance. “At once” marks a constant over kT/h, about 10¹³ s⁻¹, where this theory fails and no spread is given. A reaction's rate is how fast an unreacted site is converted for good, if that were its only reaction. A product can fall back until its by-product leaves, or until a further step uses it up, which is assumed to take a second. Only the time that a site spends unreacted is counted, so a rate can exceed that step's. An H atom that splits off an arriving molecule on a metal is assumed not to return. The rate includes the wait for a molecule, so it can't exceed the collisions, and methods that all reach that limit may still differ on the barrier. Tunnelling, other conformers and a weakly bound molecule's free gliding are left out, so the spread isn't the whole error. These are single steps on an ideal face, and not rates of growth.", "celsius": [150, 250, 350], "pressures_Pa": {"precursor": 10, "co-reactant": 100}}, "surfaces": {"Ru(0001)": {"is": "bare Ru(0001)", "work_function_eV": {"r²SCAN+rVV10": 5.15}}, "TiO₂": {"is": "amorphous TiO₂ with 4.1 OH per nm²", "note": "This is one patch of 1.5 nm² of one glass, whose sites differ from each other and from other patches'. It has a hollow about 5 Å deep. In r²SCAN+rVV10 its three water molecules gain 1.35, 1.05 and 0.44 eV in turn, so the last is too weakly bound to stay even in moist air, and the second would probably desorb in a hot, dry reactor.", "slab's_band_edges_from_the_vacuum_eV": {"r²SCAN+rVV10": {"highest_filled": -7.81, "lowest_empty": -4.6}, "HSE06-D3(BJ)": {"highest_filled": -8.55, "lowest_empty": -4.15}}}}, "precursor_on_the_clean_surfaces": {"Ru(0001)": {"cell": "1.01 nm², 64 atoms before the gas, 3×3 k-points and 510 eV", "doubts": ["Some of these results are doubtful; see the notes after them."], "whole_molecule": {"held_by": "3 bonds between its Ru and the face's Ru, 1 bond between its N and the face's Ru and 4 bonds between its C and the face's Ru", "shortest_distances_Å": {"its Ru to the face's Ru": 2.59, "its N to the face's Ru": 2.06, "its C to the face's Ru": 2.23}, "its_most_stretched_bond": "Ru–C, by 99%", "bader_charge_of_the_bound_molecule_e": -0.42, "binding_energy_eV": {"r²SCAN+rVV10": -4.36, "rev-vdW-DF2": -3.93, "optB88-vdW": -3.88, "spread": "0.48 eV (11%)"}, "vibrations": "calculated", "desorption": {"log10_prefactor_per_second_at_250_C": 18.6, "log10_rate_constant_per_second": {"r²SCAN+rVV10": [-33.1, -23.2, -16.5], "rev-vdW-DF2": [-28.1, -19.1, -13.1], "optB88-vdW": [-27.4, -18.6, -12.6], "spread": [5.7, 4.6, 3.9]}}}, "fastest_reaction_by_r²SCAN+rVV10_at_250_C": {"equation": "Ru(EtCp)(NC₄H₄) → C₁₁H₁₂NRu* + H*, by C–H scission", "doubts": ["Some of these results are doubtful; see the notes after them."], "sort": "scission of one of its C–H bonds", "lengths_at_its_top_Å": {"C–H, parting": 1.48}, "bader_charge_of_the_gas's_atoms_at_its_end_e": -0.92, "reaction_energy_eV": {"r²SCAN+rVV10": -4.1, "rev-vdW-DF2": -3.65, "optB88-vdW": -3.49, "spread": "0.61 eV (15%)"}, "vibrations": "calculated and estimated", "log10_prefactor_per_second_at_250_C": 13.3, "notes_on_the_results": {"doubts": ["By r²SCAN+rVV10 at 250 °C its H could return within a second, so its rate holds only if that H is carried off.", "On its path the molecule comes near its periodic image, so the values include that contact."]}}, "other_reactions": [{"equation": "Ru(EtCp)(NC₄H₄) → Ru(EtCp)* + NC₄H₄*", "doubts": ["Some of these results are doubtful; see the notes after them."], "r²SCAN+rVV10": {"reaction_energy_eV": -3.98}, "notes_on_the_results": {"doubts": ["At 250 °C its product mostly falls back.", "One of its bonds parts where no saddle was located, so its saddle is that of another stage.", "On its path the molecule comes near its periodic image, so the values include that contact."]}}], "notes_on_the_results": {"doubts": ["The bound molecule comes within 2.4 Å of its periodic image, so its energy includes that contact.", "The bound molecule has a bond far longer than in the gas (Ru–C, by 99%), so it's only loosely called whole. Its binding, and the barriers that count from it, are those of a molecule that has already opened or partly come apart."]}}, "TiO₂": {"cell": "1.46 nm², 117 atoms before the gas, 1×1 k-points and 540 eV", "whole_molecule": {"held_by": "1 bond between its N and the face's Ti", "shortest_distances_Å": {"its N to the face's Ti": 2.22}, "bader_charge_of_the_bound_molecule_e": 0.13, "binding_energy_eV": {"r²SCAN+rVV10": -1.77, "rev-vdW-DF2": -1.54, "optB88-vdW": -1.85, "HSE06-D3(BJ)": -1.91, "ωB97M-V": -1.83, "spread": "0.37 eV (21%)"}, "vibrations": "calculated", "desorption": {"log10_prefactor_per_second_at_250_C": 18.9, "log10_rate_constant_per_second": {"r²SCAN+rVV10": [-0.6, 3.1, 5.7], "rev-vdW-DF2": [2.1, 5.3, 7.5], "optB88-vdW": [-1.6, 2.3, 5.0], "HSE06-D3(BJ)": [-2.3, 1.8, 4.5], "ωB97M-V": [-1.3, 2.6, 5.2], "spread": [4.4, 3.5, 3.0]}}}, "fastest_reaction_by_r²SCAN+rVV10_at_250_C": {"equation": "O–H* + Ru(EtCp)(NC₄H₄) → O–Ru(EtCp)* + pyrrole", "sort": "exchange of its NC₄H₄ with the face's O–H", "lengths_at_its_top_Å": {"O–H, parting": 2.13, "H–N, forming": 1.02, "Ru–O, forming": 2.59}, "the_same_with_the_product_settled_to_a_lower_form_which_the_rates_do_not_use_eV": {"r²SCAN+rVV10": -0.59, "rev-vdW-DF2": -0.51, "optB88-vdW": -0.76, "HSE06-D3(BJ)": -0.78, "spread": "0.27 eV (46%)"}, "desorption_barrier_of_the_by_product_eV": {"r²SCAN+rVV10": 1.02, "rev-vdW-DF2": 0.87, "optB88-vdW": 1.05, "HSE06-D3(BJ)": 0.95, "spread": "0.18 eV (18%)"}, "vibrations": "calculated", "log10_prefactor_per_second_at_250_C": 13.1}, "other_reactions": [{"equation": "Ru(EtCp)(NC₄H₄) → RuC₁₁H₁₃N(H)*, with what it took from the face in brackets", "r²SCAN+rVV10": {"reaction_energy_eV": -1.74}, "notes_on_the_results": {"doubts": ["No barrier was found.", "At 250 °C its product mostly falls back."]}}, {"equation": "O–H* + Ru(EtCp)(NC₄H₄) → O–Ru(NC₄H₄)* + EtCpH", "doubts": ["Some of these results are doubtful; see the notes after them."], "notes_on_the_results": {"doubts": ["At 250 °C its product mostly falls back.", "Its saddle is very loose, or another motion's."]}}]}}, "co_reactant_on_the_clean_surface": {"Ru(0001)": {"cell": "1.01 nm², 64 atoms before the gas, 3×3 k-points and 510 eV", "doubts": ["Some of these results are doubtful; see the notes after them."], "whole_molecule": {"held_by": "2 bonds between its H and the face's Ru", "shortest_distances_Å": {"its H to the face's Ru": 1.7}, "its_most_stretched_bond": "H–H, by 28%", "bader_charge_of_the_bound_molecule_e": -0.07, "binding_energy_eV": {"r²SCAN+rVV10": -0.68, "rev-vdW-DF2": -0.51, "optB88-vdW": -0.43, "spread": "0.25 eV (37%)"}, "vibrations": "calculated", "desorption": {"log10_prefactor_per_second_at_250_C": 14.7, "log10_rate_constant_per_second": {"r²SCAN+rVV10": [7.1, 8.5, 9.5], "rev-vdW-DF2": [9.1, 10.9], "optB88-vdW": [10.1, 11.0, 11.6]}}}, "fastest_reaction_by_r²SCAN+rVV10_at_250_C": {"equation": "H₂ → H* + H*", "doubts": ["Some of these results are doubtful; see the notes after them."], "sort": "scission of its H–H bond", "lengths_at_its_top_Å": {"H–H, parting": 1.17}, "bader_charge_of_the_gas's_atoms_at_its_end_e": -0.56, "barrier_eV": {"r²SCAN+rVV10": 0.02, "rev-vdW-DF2": 0.03, "optB88-vdW": 0.04, "spread": "0.02 eV"}, "top_eV": {"r²SCAN+rVV10": -0.66, "rev-vdW-DF2": -0.48, "optB88-vdW": -0.38, "spread": "0.28 eV (42%)"}, "reaction_energy_eV": {"r²SCAN+rVV10": -1.38, "rev-vdW-DF2": -1.17, "optB88-vdW": -1.04, "spread": "0.34 eV (25%)"}, "vibrations": "calculated", "notes_on_the_results": {"doubts": ["By r²SCAN+rVV10 at 250 °C its H could return within a second, so its rate holds only if that H is carried off."]}}, "log10_rate_of_the_fastest_reaction_per_site_per_second": {"r²SCAN+rVV10": [6.3, 6.2, 6.2], "rev-vdW-DF2": [6.3, 6.2, 6.2], "optB88-vdW": [6.3, 6.2, 6.2], "spread": [0.0, 0.0, 0.0]}, "notes_on_the_results": {"doubts": ["The bound molecule has a bond far longer than in the gas (H–H, by 28%), so it's only loosely called whole."]}}}, "co_reactant_on_what_the_precursor_leaves_at_250_C": {"TiO₂": {"the_fragment": "It's the product of O–H* + Ru(EtCp)(NC₄H₄) → O–Ru(EtCp)* + pyrrole. The fragment is taken as given. By r²SCAN+rVV10 at 250 °C and 10 Pa it forms at 10^3.4 s⁻¹ for each site. An atom that is called the face's may be the fragment's.", "cell": "1.46 nm², 133 atoms before the gas, 1×1 k-points and 540 eV", "whole_molecule": {"held_by": "2 bonds between its H and the face's Ru", "shortest_distances_Å": {"its H to the face's Ru": 1.71}, "its_most_stretched_bond": "H–H, by 19%", "bader_charge_of_the_bound_molecule_e": -0.05, "binding_energy_eV": {"r²SCAN+rVV10": -0.29, "rev-vdW-DF2": -0.19, "optB88-vdW": -0.19, "HSE06-D3(BJ)": -0.29, "spread": "0.10 eV (34%)"}, "vibrations": "calculated", "desorption": {"log10_rate_constant_per_second": {"r²SCAN+rVV10": ["at once", "at once", "at once"], "rev-vdW-DF2": ["at once", "at once", "at once"], "optB88-vdW": ["at once", "at once", "at once"], "HSE06-D3(BJ)": ["at once", "at once", "at once"]}}}, "fastest_reaction_by_r²SCAN+rVV10_at_250_C": {"equation": "Ru(EtCp)* + H₂ → RuH* + EtCpH", "doubts": ["Some of these results are doubtful; see the notes after them."], "sort": "transfer of its hydrogen to the fragment's EtCp", "lengths_at_its_top_Å": {"H–H, parting": 1.03, "Ru–H, forming": 1.82}, "reaction_energy_with_the_by_product_in_the_gas_eV": {"r²SCAN+rVV10": 1.85, "rev-vdW-DF2": 1.75, "optB88-vdW": 1.86, "HSE06-D3(BJ)": 2.23, "spread": "0.48 eV (26%)"}, "vibrations": "calculated and estimated", "log10_prefactor_per_second_at_250_C": 13.0, "notes_on_the_results": {"doubts": ["A constrained structure stands in for its transition state, so its rate is rough."]}}, "other_reactions": [{"equation": "Ru(EtCp)* + H₂ → RuH(EtCp)* + H*, with that H on an atom that held the fragment", "doubts": ["Some of these results are doubtful; see the notes after them."], "r²SCAN+rVV10": {"reaction_energy_eV": 0.77}, "notes_on_the_results": {"doubts": ["At 250 °C its product mostly falls back.", "Its path passes through a reacted state 1.0 eV below its product in r²SCAN+rVV10, in which the new bonds aren't yet those of the equation. The reaction may stop there, and that earlier step has no rate of its own here."]}}]}}, "comparison": {"about": "These are calculated steps on ideal slabs, and no forecast of whether or where a film grows, even where the methods agree. A rule that we built on such steps called 22 of 50 published cases of selective deposition rightly (44%), where always saying “no selectivity” gets 25. What follows comes from the same states as the rates above. The precursor's uptake is how often an empty site gains it for at least a second. Where the bound molecule stays that long, every collision is assumed to count, less any that a calculated saddle before that state turns back. Otherwise it's the collisions times the chance of its likeliest reaction that leaves its central atom there. It has a range where a product can fall back or carry that atom off, or where the whole molecule, if it ignored its neighbours, would fill most sites but leaves within a second, as the further step that uses that state up takes a second or no time. Where r²SCAN+rVV10 has a by-product leave within that second, its calculated exit is the further step, and gives no range.", "log10_of_the_precursor's_uptake_on_Ru(0001)_over_that_on_TiO₂": {"r²SCAN+rVV10": [0.0, 0.2, 0.7], "rev-vdW-DF2": [0.2, "0.0 to 1.0", "0.0 to 1.7"], "optB88-vdW": [0.0, 0.0, 0.0], "spread": [0.2, 1.0, 1.7]}, "at_250_C": "By r²SCAN+rVV10, on Ru(0001) the precursor binds by 4.4 eV and stays, and is assumed to be taken up at every collision, which is an upper limit, as any barrier on its way in is left out. On Ru(0001) its bound state already has a bond far longer than in the gas, and so is partly reacted. On TiO₂ the precursor is taken up by reacting (O–H* + Ru(EtCp)(NC₄H₄) → O–Ru(EtCp)* + pyrrole), at about 10^4 s⁻¹. Its calculated uptake is within tenfold on the two by r²SCAN+rVV10 and optB88-vdW, but left undecided between the two by rev-vdW-DF2. It's over 1 s⁻¹ on both by all 3 methods."}}